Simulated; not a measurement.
{"formula": "GaVO3", "space_group": "P2_1/m", "property": "band gap", "method": {"name": "HSE06, without phonons or spin–orbit coupling", "program": "dft", "known_error": "In our tests on seven magnetic oxides of Ti or V, HSE06's gap was 0.9 to 2.2 eV wider than the measured one."}, "notes": ["Whether the gap is direct is judged in the zone of the magnetic cell, which is twice as large as the crystal's primitive cell and folds its bands.", "Excitations within a partly filled d shell can absorb light far below this gap.", "The remaining notes are on the crystal's structure and ground state.", "r²SCAN+U can choose the wrong magnetic order, or give one to a crystal that really has none."], "caution": "The crystal's structure or ground state is in some doubt; see the notes after the results.", "structure": {"cell": {"a": 5.068, "b": 3.118, "c": 7.317, "beta": 100.73}, "sites": [["Ga", "2e", 0.1533, 0.25, 0.1538], ["V", "2e", 0.2748, 0.25, 0.582], ["O", "2e", 0.4662, 0.25, 0.36], ["O", "2e", 0.7881, 0.25, 0.9628], ["O", "2e", 0.966, 0.25, 0.3579]], "relaxed_in": "r²SCAN+U (U = 1 eV on V)", "starting_structure": "a calculated one from the Alexandria database"}, "values": {"band_gap_eV": 3.41, "gap_type": "indirect, but nearly direct", "least_direct_gap_eV": 3.43, "sizes_of_the_largest_moments_within_atomic_spheres_μB": {"V": 1.56}}, "ground_state": {"method": "r²SCAN+U", "program": "dft", "energy_above_hull_meV_per_atom": 114, "band_gap_eV": 1.98, "magnetic_order": "antiferromagnetic"}, "notes_on_the_results": {"notes": ["The remaining notes are on the crystal's structure and ground state.", "The crystal lies 114 meV per atom above another structure of this formula, one from our own calculations in space group C2/c."]}, "run_times": {"this_property": ["HSE06 single point with band energies (20 atoms, 36 k-points, bands at 7 k-points, spin-polarised): 58 s on 16 vCPUs (AMD EPYC)."]}}